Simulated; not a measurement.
{"formula": "RbLaSe2", "space_group": "R-3m", "property": "electronic permittivity and Born charges", "method": {"name": "HSE06 perturbation theory, with the ions held, on the structure from r²SCAN+rVV10", "program": "dft", "known_error": "In our tests of HSE06 on 19 crystals without moments, the electronic permittivity was typically 2% from the measured one, and at worst 35% too low."}, "notes": ["The indices and the reflectance, at normal incidence, hold well below the gap and above the vibrations, and the polarisability is by Clausius and Mossotti's relation. A single permittivity is a mean over directions, and the single index and the reflectance follow from the mean electronic permittivity. The principal indices are listed lowest first, and the birefringence is their spread.", "Tensors have x along a and y in the plane of a and b, and a Born tensor is that of the atom at its site's listed position, with a row for each direction of the field.", "The structure's stability wasn't tested in HSE06.", "The remaining notes are on the crystal's structure and ground state.", "The gap in r²SCAN+rVV10 is typically 20 to 30% too narrow, by our tests."], "values": {"electronic_permittivity": 4.67, "refractive_index": 2.16, "principal_refractive_indices": [1.993, 2.24, 2.24], "birefringence": 0.247, "reflectance_below_the_gap": 0.135, "electronic_polarisability_Å3_per_formula_unit": 17.7, "electronic_permittivity_tensor": [[5.02, 0, 0], [0, 5.02, 0], [0, 0, 3.97]], "born_charges_e": [{"site": "Rb", "mean": 1.28, "tensor": [[1.04, 0, 0], [0, 1.04, 0], [0, 0, 1.75]]}, {"site": "La", "mean": 3.59, "tensor": [[4.41, 0, 0], [0, 4.41, 0], [0, 0, 1.97]]}, {"site": "Se", "mean": -2.44, "tensor": [[-2.72, 0, 0], [0, -2.72, 0], [0, 0, -1.86]]}]}, "structure": {"cell": {"a": 4.44, "c": 23.639}, "sites": [["Rb", "3a", 0, 0, 0], ["La", "3b", 0, 0, 0.5], ["Se", "6c", 0, 0, 0.235]], "relaxed_in": "r²SCAN+rVV10", "starting_structure": "a measured one from the Crystallography Open Database"}, "ground_state": {"method": "r²SCAN+rVV10", "program": "dft", "energy_above_hull_meV_per_atom": 0, "magnetic_order": "none"}, "run_times": {"this_property": ["HSE06 single point (4 atoms, 32 k-points): 6 s on 16 vCPUs (AMD EPYC).", "HSE06 DFPT permittivity and Born charges with their ground state (4 atoms, 32 k-points, further k-points of its own for the field's response): 35 s on 16 vCPUs (AMD EPYC).", "Together these used 11 vCPU-minutes."]}}